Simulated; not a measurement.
{"material": "amorphous B₅₅Si₄₅ oxide", "nominal_atomic_percent": {"B": 20.18, "O": 63.3, "Si": 16.51}, "how_its_cells_were_made": "The learned potential PET-MAD-S 1.6 cooled 6 melts of about 99 atoms (starting temperature 3800 to 4500 K) at 100 to 120 K/ps, with its pressure corrected to DFT's, to 45% of their starting temperature, and then to 300 K in a few ps. VASP, in r²SCAN+rVV10 without spin, then relaxed each glass's atoms and volume at 0 K. Springs kept the hot anions from pairing. So fast a quench leaves more disorder than a real glass has, and the composition may really crystallise or unmix.", "cells": 6, "density": {"method": "The volume that VASP's r²SCAN+rVV10 gave after the learned potential's quench.", "known_error": "It was 4% from the measured density (root mean square) in 45 oxide glasses and dense films.", "caution": "Some of these results are doubtful; see the notes after them.", "g_per_cm3": 2.04, "notes_on_the_results": {"caution": ["In cell 4, 10% of the volume lies over 2.2 Å from any atom, where another cell of this glass has 2%. Such holes can put the density, the conductivity and the dielectric constants far under a dense film's."]}}, "thermal_conductivity": {"method": "Calculated by the harmonic theory of Allen and Feldman, in r²SCAN+rVV10 without spin, by our plane-wave PAW DFT code. That relaxed each cell's atoms again at its volume, to 0.003 eV/Å, and found its force constants by perturbation theory, at 500 eV and Γ. They were interpolated to 4×4×4 wavevectors, with the long-ranged forces of the Born charges. A mode's diffusivity sums its couplings to the others by the heat flux, and we gave that sum's delta function a Gaussian's standard deviation of 1.8 to 1.9 meV, which is four spacings of the lower half of the modes. The modes have Bose–Einstein statistics, and the structure is frozen at every temperature. Anharmonicity, the long free paths of sound waves, any electrons' heat and a film's interfaces are left out.", "known_error": "It usually reads low, and it failed its check on films. For about 55 bulk oxide glasses at room temperature, it gave a median 0.8 of the measured value, and 0.65 to 1.1 for eight in ten. About a quarter of those were measured as diffusivities, which we multiplied by our own heat capacities. For 19 oxide and nitride films the median was 0.8 too, but that range was 0.5 to 1.6, and it predicted the changes between one laboratory's films no better than assuming none. In–Zn and In–Ga–Zn oxides read 0.45 to 0.75, and no oxide of Hf or Zr could be checked. Other temperatures are nearly unchecked, and the cold values can be much lower still, as Si₃N₄'s was at 100 K.", "numerical_tests": "In tests on three to fourteen oxide cells each, other k-points, a higher cutoff or HSE06 moved the value at 300 K by under 2%. Twice the atoms moved Al₂O₃'s by 2%, and SiO₂'s by −1 ± 8%. VASP's force constants, with our own sum, agreed within 3% in two cells.", "cautions": ["Some of these results are doubtful; see the notes after them."], "at_300_k_w_per_m_k": 0.695, "its_standard_error_over_the_cells": 0.02, "by_cell_at_300_k_w_per_m_k": {"1": 0.764, "2": 0.663, "3": 0.657, "4": 0.662, "5": 0.681, "6": 0.746}, "thermal_diffusivity_at_300_k_mm2_per_s": 0.427, "by_temperature_w_per_m_k": {"100 K": 0.344, "150 K": 0.47, "200 K": 0.564, "250 K": 0.637, "300 K": 0.695, "400 K": 0.783, "500 K": 0.844, "600 K": 0.887}, "notes_on_the_results": {"cautions": ["In cells 4, 5 and 6, some interpolated modes away from Γ are imaginary, and are left out."]}}, "minimum_thermal_conductivity": {"method": "Cahill and Pohl's formula, for comparison, with the speeds of sound from Voigt's averages of VASP's r²SCAN+rVV10 elastic constants. For those a learned potential proposed how the ions follow a strain.", "known_error": "For about 75 oxides and nitrides, the value at 300 K was a median 1.0 times the measured one, and 0.7 to 1.6 for eight in ten. Such cells' Young's moduli average about a fifth under the measured ones, so the speeds are probably a tenth low.", "longitudinal_and_transverse_speeds_km_per_s": [4.74, 2.69], "at_300_k_w_per_m_k": 0.89, "at_high_temperature_w_per_m_k": 0.98}, "thermodynamics": {"method": "Our harmonic sums over the same r²SCAN+rVV10 modes of our DFT code, at constant volume.", "known_error": "They weren't checked against measurements. They leave out anharmonicity, expansion, the glass transition and the configurational entropy.", "heat_capacity_j_per_g_k": {"100 K": 0.302, "150 K": 0.451, "200 K": 0.583, "250 K": 0.699, "300 K": 0.801, "400 K": 0.964, "500 K": 1.08, "600 K": 1.17}, "vibrational_entropy_at_300_k_j_per_k_and_mole_of_atoms": 13.8, "zero_point_energy_mev_per_atom": 118.0}, "vibrations": {"method": "Our sums over the same harmonic r²SCAN+rVV10 modes and Allen–Feldman diffusivities of our DFT code, with the cells pooled. A participation ratio is 1 where all atoms share a mode's energy equally.", "known_error": "They weren't checked against measurements. In four cells of various glasses, VASP's wavenumbers agreed within about 5 cm⁻¹ (root mean square). So small a cell describes the lowest band poorly, and overstates a localised mode's participation ratio.", "columns": ["per cent of the modes", "their mean diffusivity in mm²/s", "per cent of the conductivity at 300 K", "their mean participation ratio at Γ", "per cent of the infrared intensity at Γ, by the Born charges of every cell"], "by_wavenumber_per_cm": {"0 to 100": [8.0, 0.669, 22.8, 0.44, 0.0], "100 to 200": [10.3, 0.532, 22.6, 0.41, 0.1], "200 to 300": [9.2, 0.5, 17.6, 0.39, 0.3], "300 to 400": [9.7, 0.412, 13.7, 0.42, 1.8], "400 to 500": [9.2, 0.321, 8.9, 0.42, 4.4], "500 to 600": [6.3, 0.255, 4.0, 0.37, 3.2], "600 to 700": [8.6, 0.239, 4.1, 0.25, 4.0], "700 to 800": [5.6, 0.308, 2.8, 0.31, 2.4], "800 to 900": [4.3, 0.198, 1.1, 0.24, 3.5], "900 to 1000": [4.8, 0.122, 0.6, 0.19, 6.2], "1000 to 1100": [4.8, 0.117, 0.4, 0.15, 11.6], "1100 to 1200": [5.3, 0.178, 0.5, 0.14, 15.2], "1200 to 1300": [2.7, 0.118, 0.1, 0.12, 10.8], "1300 to 1400": [6.0, 0.31, 0.5, 0.18, 26.6], "1400 to 1500": [4.4, 0.377, 0.3, 0.18, 8.3], "1500 to 1600": [0.7, 0.196, 0.0, 0.08, 1.4], "1600 to 1700": [0.1, 0.021, 0.0, 0.03, 0.1]}}, "dielectric_response": {"method": "Perturbation theory in r²SCAN+rVV10 by our DFT code, on a shifted 2×2×2 mesh, with the ions' part from the harmonic modes at Γ. One soft mode can dominate that part in a cell, so these are medians over every cell.", "known_error": "These weren't themselves checked against measurements. In 356 oxide cells both constants were a median 2% above those of a method in VASP, whose static constant erred by about 25% against measured oxides. That one was 1.6 to 1.8 times too high for five of nine films with much La or Zr, and only 0.4 to 0.6 of the four highest measured constants, those of Nb₂O₅, SrTa₂O₆, LaLuO₃ and a bismuth borate.", "electronic_dielectric_constant": 2.1, "static_dielectric_constant": 3.5, "mean_born_charges_e": {"B": 2.24, "O": -1.55, "Si": 3.24}}, "run_times": ["r²SCAN+rVV10 relaxation, perturbation theory with a field and Allen–Feldman sums in our DFT code, 6 runs (98 to 101 atoms): 313 to 593 s each on 16 vCPUs (AMD EPYC)."]}